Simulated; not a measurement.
{"formula": "SrMn(BO3)2", "space_group": "R-3", "property": "magnetic ground state among collinear orders", "method": {"name": "r²SCAN+U (U = 1.7 eV on Mn)", "program": "dft", "known_error": "On oxides and halides with a U in our tests, it told rightly whether a magnet has a net moment or is an antiferromagnet in 158 of 184, missed measured ordered moments by 0.3 μB on average, and gave an order to 10 of 11 that really have none. Its competing phases and elements may have used one too. Put on one zero, their energies agreed within 0.13 meV per atom in nine of ten, but about one magnetic run in fifty ended in another state."}, "notes": ["The moments are spins alone, and a site's is that within a sphere whose radius is about 0.4 of its atom's shortest bond.", "In our tests on oxides, the gap in r²SCAN with a U missed measured ones by 0.5 eV on average, and was about as often too wide as too narrow."], "caution": "Some of these results are doubtful; see the notes after them.", "values": {"magnetic_order": "antiferromagnetic", "kind_of_order_is_decided_in_this_method": false, "net_moment_μB_per_formula_unit": 0.0, "site_moments_μB": {"Mn": [2.66, -2.66]}, "list_of_orders": [{"order": "the ground state's order (spins opposed in none of the Mn–Mn pairs at 4.79 Å and all at 6.12 Å)", "energy_meV_per_magnetic_atom": -0.4}, {"order": "spins opposed in none of the Mn–Mn pairs at 4.79 Å and half at 6.12 Å", "energy_meV_per_magnetic_atom": -0.2}, {"order": "parallel spins", "energy_meV_per_magnetic_atom": 0}, {"order": "spins opposed in 1/3 of the Mn–Mn pairs at 4.79 Å and 5/6 at 6.12 Å", "energy_meV_per_magnetic_atom": 3.9}]}, "structure": {"cell": {"a": 4.793, "c": 16.392}, "sites": [["Sr", "3a", 0, 0, 0], ["Mn", "3b", 0, 0, 0.5], ["B", "6c", 0, 0, 0.229], ["O", "18f", 0.0221, 0.4146, 0.901]], "relaxed_in": "r²SCAN+U (U = 1.7 eV on Mn)", "starting_structure": "a calculated one from the Open Quantum Materials Database"}, "ground_state": {"method": "r²SCAN+U", "program": "dft", "energy_above_hull_meV_per_atom": 18}, "notes_on_the_results": {"notes": ["By their coarse meshes of k-points, the list's energies can be several meV off.", "The magnetic order is undecided, since the lowest states are too close to rank with confidence. One of them has a net moment of 3.0 μB per formula unit, and the values are for another. Spins are parallel out to 4.79 Å, and opposed in all of the Mn–Mn pairs at 6.12 Å and in all at 7.78 Å. The spins form alternating (001) layers, 5.5 Å apart.", "This is the lowest state found from seven collinear starts. The list's distances and energies, per Mn, are from rougher runs with fewer k-points, on the structure relaxed from parallel spins. With the full k-points, and relaxed only where that promised a gain, this state lies 0.4 meV per Mn below parallel spins. Relaxing this order promised next to no gain, so its structure is the one to which the parallel start relaxed. The gap depends on the order: in r²SCAN+U and on the same k-points, another state, with a net moment of 3.0 μB per formula unit, has a gap that is 0.13 eV narrower. The list leaves out further states, from +8.7 up."]}}